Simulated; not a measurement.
{"formula": "Ba2YTaO6", "space_group": "Fm-3m", "property": "shifts of the vibrations at Γ with pressure", "method": {"name": "harmonic modes at Γ, from force constants by perturbation theory in r²SCAN, in cells with 2% less and more volume, with the shape and atoms relaxed", "program": "The DFT code, with our own scripts for the modes and their slopes", "known_error": "In our tests on 14 insulators without moments, half of 62 measured slopes, all under 10 cm⁻¹ per GPa, were met within 0.4, and nine in ten within 1.1."}, "notes": ["A Grüneisen parameter is −d ln ν/d ln V, and a slope is that times the frequency over the bulk modulus, both at zero pressure and 0 K.", "A line whose frequency is imaginary or zero is given no shift.", "In our tests, two codes' Grüneisen parameters differed by up to 0.15 for lines above 170 cm⁻¹, and mostly by up to 0.4 for those from 90 to 150, and none under 90 was compared. For a line near 90 cm⁻¹ that pressure softens fast, they were −5.9 and −4.4.", "Polar modes are taken at their transverse frequencies.", "A negative frequency is an imaginary one.", "The values leave out spin–orbit coupling.", "The remaining notes are on the crystal's structure and ground state.", "In a wide-gap oxide of Ti, V, Nb, Ta, Mo or W, the gap in r²SCAN is typically 0 to 15% below the measured edge of absorption, by our tests."], "caution": "Some of these results are doubtful; see the notes after them.", "structure": {"cell": {"a": 8.458}, "sites": [["Ba", "8c", 0.25, 0.25, 0.25], ["Y", "4a", 0, 0, 0], ["Ta", "4b", 0.5, 0.5, 0.5], ["O", "24e", 0.2643, 0, 0]], "relaxed_in": "r²SCAN", "starting_structure": "a calculated one from the Materials Project"}, "values": {"highest_mode_slope_cm-1_per_GPa": null, "highest_mode_gruneisen_parameter": null, "least_gruneisen_parameter_of_modes_from_50_cm-1": null, "modes": [{"frequency_cm-1": -74, "symmetry": "T1g", "allowed_in": "neither Raman nor infrared", "gruneisen_parameter": null, "slope_cm-1_per_GPa": null, "kinetic_energy_and_motion": "O 100%; turns TaO₆ groups"}, {"frequency_cm-1": 91, "symmetry": "T1u", "allowed_in": "infrared", "gruneisen_parameter": null, "slope_cm-1_per_GPa": null, "kinetic_energy_and_motion": "Ba 53%, O 28%, Ta 16%"}, {"frequency_cm-1": 94, "symmetry": "T2g", "allowed_in": "Raman", "gruneisen_parameter": null, "slope_cm-1_per_GPa": null, "kinetic_energy_and_motion": "Ba 99%"}, {"frequency_cm-1": 188, "symmetry": "T2u", "allowed_in": "neither Raman nor infrared", "gruneisen_parameter": null, "slope_cm-1_per_GPa": null, "kinetic_energy_and_motion": "O 100%; bends TaO₆ groups"}, {"frequency_cm-1": 205, "symmetry": "T1u", "allowed_in": "infrared", "gruneisen_parameter": null, "slope_cm-1_per_GPa": null, "kinetic_energy_and_motion": "O 49%, Y 40%"}, {"frequency_cm-1": 262, "symmetry": "T1u", "allowed_in": "infrared", "gruneisen_parameter": null, "slope_cm-1_per_GPa": null, "kinetic_energy_and_motion": "Ta 47%, Y 43%"}, {"frequency_cm-1": 379, "symmetry": "T2g", "allowed_in": "Raman", "gruneisen_parameter": null, "slope_cm-1_per_GPa": null, "kinetic_energy_and_motion": "O 99%; bends TaO₆ groups"}, {"frequency_cm-1": 537, "symmetry": "T1u", "allowed_in": "infrared", "gruneisen_parameter": null, "slope_cm-1_per_GPa": null, "kinetic_energy_and_motion": "O 98%; stretches Ta–O antisymmetrically"}, {"frequency_cm-1": 579, "symmetry": "Eg", "allowed_in": "Raman", "gruneisen_parameter": null, "slope_cm-1_per_GPa": null, "kinetic_energy_and_motion": "O 100%; stretches Ta–O antisymmetrically"}, {"frequency_cm-1": 826, "symmetry": "A1g", "allowed_in": "Raman", "gruneisen_parameter": null, "slope_cm-1_per_GPa": null, "kinetic_energy_and_motion": "O 100%; stretches Ta–O symmetrically"}], "bulk_modulus_GPa": 151}, "measured": ["Measured: bulk modulus 157 GPa (powder, synchrotron X-ray diffraction in a diamond anvil cell)."], "ground_state": {"method": "r²SCAN", "program": "dft", "energy_above_hull_meV_per_atom": 0, "magnetic_order": "none"}, "notes_on_the_results": {"notes": ["An imaginary frequency means that in r²SCAN the crystal would distort along that vibration. Moving the atoms along the vibration at 74i cm⁻¹ would lower the space group to I4/m, R-3 or C2/m, or further, depending on how its components are combined.", "No shift counts as a value, since the structure is unstable as calculated.", "Its harmonic spectrum, by frozen waves, has a mode of 74i cm⁻¹ at Γ, so the crystal may distort at 0 K, and all of this is for the undistorted structure."]}, "run_times": {"this_property": ["r²SCAN relaxation in a fixed cell, 3 runs (10 atoms, 7×7×7 k-mesh): from 9 s (1 step) to 15 s (3 steps) on 4 vCPUs (AMD EPYC), summing to 38 s.", "r²SCAN DFPT Γ-point phonons with their ground state, 3 runs (10 atoms, 4×4×4 k-mesh): 30 to 32 s each on 4 vCPUs (AMD EPYC), summing to 94 s.", "Together these used 8.8 vCPU-minutes."]}}